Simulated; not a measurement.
{"formula": "BiAlS3", "space_group": "P2_1/c", "property": "electronic permittivity and Born charges", "method": {"name": "HSE06 perturbation theory, with the ions held, on the structure from r²SCAN+rVV10", "program": "dft", "known_error": "In our tests of HSE06 on 19 crystals without moments, the electronic permittivity was typically 2% from the measured one, and at worst 35% too low."}, "notes": ["The indices and the reflectance, at normal incidence, hold well below the gap and above the vibrations, and the polarisability is by Clausius and Mossotti's relation. A single permittivity is a mean over directions, and the single index and the reflectance follow from the mean electronic permittivity. The principal indices are listed lowest first, and the birefringence is their spread.", "Tensors have x along a and y in the plane of a and b, and a Born tensor is that of the atom at its site's listed position, with a row for each direction of the field. An element's sites are numbered in the structure's order.", "The structure's stability wasn't tested in HSE06.", "The values leave out spin–orbit coupling.", "The remaining notes are on the crystal's structure and ground state.", "Without spin–orbit coupling, the gap in r²SCAN+rVV10 of a compound of Pb, Bi or Po can be far wider than the real one, as it is in PbTe and Bi₂Te₃.", "With spin–orbit coupling a gap in r²SCAN+rVV10 is usually too narrow, so it needn't be nearer the real one than the gap without."], "caution": "Some of these results are doubtful; see the notes after them.", "values": {"electronic_permittivity": 7.18, "refractive_index": 2.68, "principal_refractive_indices": [2.527, 2.708, 2.794], "birefringence": 0.267, "reflectance_below_the_gap": 0.208, "electronic_polarisability_Å3_per_formula_unit": 19.0, "electronic_permittivity_tensor": [[7.8, 0, -0.09], [0, 7.33, 0], [-0.09, 0, 6.39]], "born_charges_e": [{"site": "Bi", "mean": 4.5, "tensor": [[5.72, 0.1, -0.42], [-0.95, 4.25, 0.19], [-0.33, 0.67, 3.53]]}, {"site": "Al", "mean": 2.78, "tensor": [[2.09, 0.08, 0.9], [-0.31, 3.4, 0.32], [0.4, 0.3, 2.86]]}, {"site": "S1", "mean": -2.35, "tensor": [[-3.16, 1.0, -0.43], [0.81, -2.78, -0.61], [-0.61, -0.22, -1.12]]}, {"site": "S2", "mean": -2.36, "tensor": [[-1.71, -0.01, 0.49], [0.14, -2.46, 0.19], [0.34, -0.01, -2.91]]}, {"site": "S3", "mean": -2.57, "tensor": [[-2.94, -0.56, -0.55], [-0.62, -2.4, -0.38], [0.2, 0.07, -2.36]]}]}, "structure": {"cell": {"a": 8.259, "b": 6.113, "c": 10.241, "beta": 113.94}, "sites": [["Bi", "4e", 0.2001, 0.2395, 0.2179], ["Al", "4e", 0.4157, 0.736, 0.9403], ["S", "4e", 0.1366, 0.6571, 0.7703], ["S", "4e", 0.3059, 0.0842, 0.9775], ["S", "4e", 0.4667, 0.5604, 0.1517]], "relaxed_in": "r²SCAN+rVV10", "starting_structure": "a calculated one from the Alexandria database"}, "ground_state": {"method": "r²SCAN+rVV10", "program": "dft", "energy_above_hull_meV_per_atom": 51, "magnetic_order": "none"}, "notes_on_the_results": {"notes": ["Those differ slightly, which adds to the error of any difference between the runs, and can by itself fail a check.", "The field's first k-mesh was too coarse, so HSE06's response is from a finer one."]}, "run_times": {"this_property": ["HSE06 single point (20 atoms, 12 k-points): 16 s on 16 vCPUs (AMD EPYC).", "HSE06 DFPT permittivity and Born charges with their ground state (20 atoms, 12 k-points): 14 min on 32 vCPUs (AMD EPYC).", "r²SCAN DFPT permittivity and Born charges with their ground state (20 atoms, 12 k-points): 65 s on 16 vCPUs (Intel Xeon).", "r²SCAN DFPT permittivity and Born charges with their ground state (20 atoms, 36 k-points, further k-points of its own for the field's response): 25 s on 16 vCPUs (AMD EPYC).", "HSE06 DFPT permittivity and Born charges with their ground state (20 atoms, 50 k-points, further k-points of its own for the field's response): 3.2 min on 32 vCPUs (AMD EPYC).", "Together these used 9.5 vCPU-hours."]}}